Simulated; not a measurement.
{"formula": "CaAl2Si2O8", "space_group": "P2_1", "property": "effective masses", "method": {"name": "r²SCAN without spin–orbit coupling or phonons, as the bare bands' conductivity masses, averaged over each edge's carriers at 300 K", "program": "The DFT code and BoltzTraP2 26.3.1", "known_error": "We have no test on bands as narrow as its holes', whose masses depend strongly on the functional, and whose real carriers often hop as small polarons, while in our tests the electrons' masses of 12 semiconductors were 8% off HSE06's."}, "notes": ["A carrier's mass is the harmonic mean over directions.", "The distance to the next band is the least at one k-point, among the states within 0.1 eV of the edge.", "The remaining notes are on the crystal's structure and ground state.", "The gap in r²SCAN is typically 20 to 30% too narrow, by our tests."], "values": {"electron_mass_mₑ": 0.52, "electron_masses_by_direction_mₑ": {"at 25° from [10−1]": 0.51, "across that direction": 0.52}, "electron_density_of_states_mass_mₑ": 0.51, "effective_density_of_conduction_states_at_300_K_per_cm3": 9.1e+18, "conduction_bottom_at": "Γ", "distance_to_the_next_conduction_band_eV": 1.45, "hole_mass_mₑ": 5.7, "hole_masses_by_direction_mₑ": {"at 10° from [101]": 4.7, "along b": 5.8, "at 21° from a": 6.9}, "hole_density_of_states_mass_mₑ": 5.4, "effective_density_of_valence_states_at_300_K_per_cm3": 3.2e+20, "valence_top_at": "Γ", "distance_to_the_next_valence_band_eV": 0.0}, "structure": {"cell": {"a": 4.85, "b": 8.586, "c": 8.233, "beta": 90.25}, "sites": [["Ca", "2a", 0.1368, 0, 0.2501], ["Al", "2a", 0.1006, 0.6681, 0.4356], ["Al", "2a", 0.3988, 0.3711, 0.0708], ["Si", "2a", 0.0949, 0.6824, 0.0486], ["Si", "2a", 0.3894, 0.3587, 0.4494], ["O", "2a", 0.0023, 0.1725, 0.7655], ["O", "2a", 0.1728, 0.2106, 0.0681], ["O", "2a", 0.1895, 0.2054, 0.442], ["O", "2a", 0.2186, 0.5003, 0.5379], ["O", "2a", 0.2318, 0.5263, 0.9701], ["O", "2a", 0.3046, 0.8309, 0.0418], ["O", "2a", 0.339, 0.8228, 0.4405], ["O", "2a", 0.4758, 0.411, 0.2704]], "relaxed_in": "r²SCAN", "starting_structure": "a calculated one from the Open Quantum Materials Database"}, "ground_state": {"method": "r²SCAN", "program": "dft", "energy_above_hull_meV_per_atom": 4, "magnetic_order": "none"}, "run_times": {"this_property": ["r²SCAN single point with band energies, 5 runs (26 atoms, 36 k-points): from 23 s (bands at 53 k-points) to 60 s (bands at 320 k-points) on 16 vCPUs (AMD EPYC), summing to 3.3 min.", "BoltzTraP2, band interpolation and Boltzmann transport (26 atoms, 6 bands, 563 irreducible k-points): 4 s on 4 vCPUs (Intel Xeon).", "Together these used 53 vCPU-minutes."]}}